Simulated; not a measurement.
{"formula": "RbScAs2O7", "space_group": "P2_1/c", "property": "band gap", "method": {"name": "HSE06, without phonons or spin–orbit coupling, but for the values that name the coupling", "program": "dft", "known_error": "In our tests on crystals other than halides to which it gave 4 to 6 eV, HSE06 missed 14 measured band gaps by 0.4 eV on average, nearly always too narrow, and 28 edges of absorption by as much, either way."}, "notes": ["Coordinates of k are in the reciprocal axes of the conventional cell."], "values": {"band_gap_eV": 5.84, "gap_type": "indirect", "valence_top_at": "zone-boundary point k = (0.5, 0, 0)", "conduction_bottom_at": "Γ", "least_direct_gap_eV": 5.9, "least_direct_gap_at": "Γ", "band_gap_with_spin_orbit_eV": 5.84}, "structure": {"cell": {"a": 7.838, "b": 10.666, "c": 8.811, "beta": 106.53}, "sites": [["Rb", "4e", 0.1701, 0.1781, 0.0502], ["Sc", "4e", 0.2353, 0.5991, 0.2654], ["As", "4e", 0.1375, 0.5931, 0.8355], ["As", "4e", 0.4422, 0.6383, 0.6922], ["O", "4e", 0.0007, 0.0114, 0.2221], ["O", "4e", 0.086, 0.7353, 0.756], ["O", "4e", 0.1464, 0.5887, 0.0244], ["O", "4e", 0.3074, 0.6087, 0.5127], ["O", "4e", 0.3507, 0.5521, 0.8221], ["O", "4e", 0.3534, 0.0808, 0.7782], ["O", "4e", 0.4523, 0.7124, 0.2523]], "relaxed_in": "r²SCAN", "starting_structure": "a measured one from the Crystallography Open Database"}, "ground_state": {"method": "r²SCAN", "program": "dft", "energy_above_hull_meV_per_atom": 0, "band_gap_eV": 4.63, "magnetic_order": "none"}, "notes_on_the_results": {"notes": ["Spin–orbit coupling doesn't change the gap in r²SCAN on this structure, and so is taken not to change HSE06's."]}, "run_times": {"this_property": ["HSE06 single point with band energies (44 atoms, 8 k-points, bands at 4 k-points): 43 s on 32 vCPUs (AMD EPYC).", "r²SCAN+SOC single point with band energies (44 atoms, 16 k-points, with a search for the band edges over many further k-points): 47 s on 16 vCPUs (AMD EPYC).", "Together these used 35 vCPU-minutes.", "Of these, the runs added for a study of the band edges with spin–orbit coupling (methods run: r²SCAN+SOC) used 13 vCPU-minutes.", "A calculation may also rest on runs that weren't added for it."]}}